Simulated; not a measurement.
{"formula": "SrEuBr2F2", "space_group": "P4mm", "property": "refractive index and optical absorption", "method": {"name": "r²SCAN+rVV10 by independent particles, moved to HSE06's gap, without excitons, local fields, phonons or spin–orbit coupling", "program": "dft", "known_error": "We have no test on magnets, and in our tests on 54 other crystals with direct gaps over 1.2 eV, it missed the refractive index measured below the gap by 3% on average."}, "notes": ["The onsets share the error of HSE06's gap. In our tests on three rock-salt chalcogenides of divalent europium, HSE06's gap was 1 to 1.5 eV narrower than the measured one, and we have no test on its other compounds.", "The remaining notes are on the crystal's structure and ground state.", "r²SCAN can make the volume of a compound of divalent Eu 5% too small.", "r²SCAN puts europium's filled 4f states too high, so the real gap may be much wider than r²SCAN's.", "r²SCAN+rVV10 can choose the wrong magnetic order, or give one to a crystal that really has none."], "caution": "Some of these results are doubtful; see the notes after them.", "values": {"refractive_index_at_long_wavelengths": 1.78, "electronic_permittivity": 3.16, "refractive_index_at_589_nm": 1.81, "refractive_index_at_589_nm_by_polarisation": {"across c": 1.82, "along c": 1.78}, "birefringence_at_long_wavelengths": 0.033, "birefringence_at_589_nm": 0.037, "abbe_number": 36, "onset_of_direct_absorption_at_1_per_μm_eV": 3.67, "onset_above_band_gap_eV": 0.27, "onset_of_direct_absorption_at_10_per_μm_eV": 4.49, "direct_absorption_at_589_nm_per_μm": 0, "efficiency_of_an_ideal_solar_cell_0.5_μm_thick_by_direct_absorption_percent": 0.8}, "structure": {"cell": {"a": 4.182, "c": 7.281}, "sites": [["Sr", "1a", 0, 0, 0], ["Eu", "1b", 0.5, 0.5, 0.3761], ["Br", "1a", 0, 0, 0.5352], ["Br", "1b", 0.5, 0.5, 0.8314], ["F", "2c", 0.5, 0, 0.1858]], "relaxed_in": "r²SCAN+rVV10", "starting_structure": "a calculated one, made by putting other elements into a structure from the Materials Project or the Crystallography Open Database and relaxing it with the learned potential PET-OMat"}, "ground_state": {"method": "r²SCAN+rVV10", "program": "dft", "energy_above_hull_meV_per_atom": 0, "magnetic_order": "ferromagnetic", "kind_of_order_is_decided_in_this_method": false}, "notes_on_the_results": {"notes": ["Every transition is moved up by 2.07 eV, which makes the least direct gap 3.44 eV, as in HSE06. The band gap in HSE06 is 3.40 eV, and without phonons nothing is absorbed between the two.", "The transition across r²SCAN+rVV10's least direct gap, at Γ, is weak: its Kane energy 2|p|²/m is 0.12 eV, as a mean over polarisations (0.18 across c and 0.00 along c). That is summed over the 2 transitions within about 0.03 eV of the lowest. No transition at that point up to 3.0 eV higher has a mean Kane energy of 1 eV.", "Some polarisation reaches 1 per μm at 3.57 eV, and at 4.31 eV all of them do, a spread of 0.74 eV. By axis, it is first reached at 3.57 eV across c and 4.31 eV along c.", "Up to 10 eV, the mean ε₂, smoothed by 0.1 eV, has a peak of 0.93 at 4.6 eV.", "The shift exceeds the gap that it corrects, so the strength of the absorption near the edge is uncertain. Where that absorption is strong, the index is uncertain too, even at long wavelengths. In a magnet one shift for all transitions is crude, and those within an ion's own shell, which colour many such crystals, are missing. r²SCAN+rVV10 misplaces the f levels of Eu, so the transitions from or to them are unreliable.", "The remaining notes are on the crystal's structure and ground state.", "The crystal's relaxation moved far from the starting structure.", "The crystal's strongest bonds, judged by their lengths, formed layers before its relaxation, and now form a three-dimensional network.", "The magnetic order is undecided, since the lowest states are too close to rank with confidence.", "The gap depends on the order: in r²SCAN+rVV10 and on the same k-points, another state, with opposed spins and no net moment, has a gap that is 0.12 eV wider."]}, "run_times": {"this_property": ["HSE06 single point with band energies (6 atoms, 75 k-points, bands at 5 k-points, spin-polarised): 13 s on 16 vCPUs (AMD EPYC).", "r²SCAN+rVV10 single point with independent-particle optics (6 atoms, 300 k-points, 75-point k-mesh for the optics, 73 bands, k·p interpolation between the k-points, spin-polarised): 1.7 min on 4 vCPUs (Intel Xeon).", "r²SCAN+rVV10 single point with independent-particle optics (6 atoms, 300 k-points, 1 k-point for the optics, 27 empty bands, spin-polarised): 99 s on 4 vCPUs (Intel Xeon).", "Together these used 17 vCPU-minutes."]}}